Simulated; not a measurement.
{"formula": "NaV2O5", "space_group": "Pmmn", "property": "the electronic and static permittivities, Born charges and optical vibrations at Γ", "method": {"name": "the dielectric response, starting from the crystal as relaxed in PBE", "program": "our DFT code", "run_in": "PBE", "as_run": ["Our DFT code calculated the response to a field and the vibrations at Γ by perturbation theory in PBE, for the relaxed crystal, in its magnetic order and averaged over that order's domains."], "by_quantity": ["birefringence: PBE, of the electrons alone, at long wavelengths; in size", "refractive index: PBE, of the electrons alone, at long wavelengths"], "in_general": "Perturbation theory gives the electronic permittivity and, except in most magnets, the Born charges. Where it can't take the ground state's functional, another stands in. Harmonic vibrations give the ions' part. Against measurements, r²SCAN's electronic permittivity was typically 5% off (HSE06's 2%), at worst 31% high or 66% low, and the top frequency 3%. Across 120 crystals, r²SCAN's static permittivity was typically 4% off below 20, and 21% above. Our DFT code gives the electrons' response and force constants. A repeat uses VASP. Our own scripts take slopes where runs give only forces or Berry phases, impose symmetry and sum rules, find the modes, and apply Gonze and Lee's formulas.", "caveats": ["In our tests r²SCAN's ε∞ was 7% above measurement in GaAs, but 29% in Cu₂O, whose band edge has d states."]}, "notes": ["Our DFT code calculated the response to a field and the vibrations at Γ by perturbation theory in PBE, for the relaxed crystal, in its magnetic order and averaged over that order's domains."], "caution": "Some of these results are doubtful; see the notes after them.", "values": {"electronic_permittivity": 6.86, "static_permittivity": 11.5, "refractive_index": 2.619, "birefringence": 1.349, "lowest_optical_vibration_at_Γ_in_cm⁻¹": 77, "highest_vibration_at_Γ_without_the_longitudinal_shift_in_cm⁻¹": 988, "highest_vibration_at_Γ_with_the_longitudinal_shift_in_cm⁻¹": 1030}, "structure": {"origin_choice": 2, "cell": {"a": 3.598, "b": 11.37, "c": 5.092}, "sites": [["Na", "2a", 0.25, 0.25, 0.1273], ["V", "4e", 0.25, 0.6004, 0.4029], ["O", "2b", 0.25, 0.75, 0.5327], ["O", "4e", 0.25, 0.0723, 0.4815], ["O", "4e", 0.25, 0.6201, 0.0881]], "relaxed_in": "PBE", "starting_structure": "a measured one from the Crystallography Open Database"}, "notes_on_the_results": {"notes": ["Electronic permittivity ε∞, with the ions held: 7.39 along a, 9.94 along b and 3.25 along c, with a mean of 6.86. Well below the gap and above the vibrations, the mean gives a refractive index of 2.619, and the birefringence is 1.349. In PBE, whose gaps are usually too narrow, the least direct gap is only 0.78 eV, so the index and the figures that follow from it may be too large. In our tests r²SCAN's ε∞ was 7% above measurement in GaAs, but 29% in Cu₂O, whose band edge has d states.", "Born charges in e, as means over directions: Na +1.11 (principal values +0.77, +1.09 and +1.48), V +3.27 (principal values +2.09, +3.45 and +4.28), O1 −0.44 (principal values −1.01, −0.86 and +0.53), O2 −2.52 (principal values −3.77, −3.34 and −0.44), O3 −1.09 (principal values −2.17, −0.62 and −0.48).", "Static permittivity, with the ions free and the cell held: 12.7 along a, 15.3 along b and 6.41 along c, with a mean of 11.5. Of the 4.62 that the ions add to the mean, 1.30 comes from the vibration at 548 cm⁻¹ (kinetic energy 75% O and 25% V), 1.11 from that at 472 cm⁻¹ (71% O and 29% V) and 0.73 from that at 153 cm⁻¹ (80% Na and 13% O). The lowest vibration that adds 0.1 or more is at 113 cm⁻¹ (87% Na), and adds 0.47. The polar vibrations' mean frequency, weighted by what each adds and taken over inverse squares, is 214 cm⁻¹.", "Optical vibrations at Γ, without the longitudinal shift, run from 77 to 988 cm⁻¹, and number 45. The lowest one's kinetic energy is 51% O and 49% V, and the highest one's 74% O and 26% V. With the field that a long polar wave brings, the highest frequency in any direction is 1030 cm⁻¹."], "on_the_method": {"caveats": ["In PBE, whose gaps are usually too narrow, the least direct gap is only 0.78 eV, so the index and the figures that follow from it may be too large."]}}, "run_times": {"this_calculation": ["Our DFT code, PBE DFPT Γ-point phonons, permittivity and Born charges with their ground state (32 atoms, 108 k-points, 256-point k-mesh for the field's response in a reduced basis, spin-polarised): 1.7 h on 32 vCPUs (Intel Xeon)."]}}